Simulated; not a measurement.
{"step": "Ru(chd)(CO)3* + O* → Ru(cyclo[CH2CHCHCHCHCH])(CO)3* + OH*", "abbreviations": {"chd": "1,3-cyclohexadiene, C6H8"}, "face": "Ru(10-15)", "about": "Part of a network of reactions for the thermal atomic layer deposition of Ru on itself. The slab was cut from the crystal at rev-vdW-DF2's lattice (a = 2.711, c = 4.276 Å), and is 7.2 Å thick, with its lowest 50% of atoms held. It has narrow (0001) terraces, between steps of both close-packed sorts. In rev-vdW-DF2's tests of this slab with Cl, CO and an adatom, a finer k-mesh than the energies' moved an energy of adsorption by up to 0.01 eV (0.6%), a wider cell (where the site was the same) by 0.01 eV (0.6%), and more held layers by 0.13 eV (7.0%), where the percentages are of those energies' mean size.", "method": "Plane-wave PAW DFT in our DFT code. rev-vdW-DF2 made the structures and vibrations, from starts that learned potentials proposed, and r²SCAN+rVV10, optB88-vdW and RPBE are single points on those structures. optB88-vdW is close kin to rev-vdW-DF2, so their agreement shows little, and RPBE has no dispersion, so it binds large fragments too weakly. A star marks what is adsorbed. Each fragment is alone in its cell on a clean face, where a film that grows is crowded and rough. Energies are electronic, with no zero-point energy unless they say so. The slab is Ru100, with its lowest 50 atoms held, in a cell of 1.69 nm² by 25 Å, with a dipole correction. Its k-mesh is 2×2 shifted for structures and 2×2 shifted for energies, which are extrapolated from a Gaussian smearing of 0.2 eV. Each energy had a search for lower electronic states. rev-vdW-DF2's also tested for a magnet, and the other methods have spin only where it found one. Wavenumbers are with the slab held still, so by the reduced mass the stretch of a bond to one of its atoms is too low, by up to about half where that atom is much the lighter. Reactants and products are each at their lowest found, and apart, from runs that aren't among those timed here. For a metal complex that any cycle doses, a whole silane, H2, O2, O3 and N2O, that is only among the forms in which it lands from the gas. Atoms count as bonded within 1.22 times the sum of their covalent radii plus 0.1 Å, and hollows of different stacking aren't told apart.", "search": "The learned potential PET-MAD began 18 scans and 40 guesses with the bonds half made, and refined the lowest, which it also tried at 24 other places. Another learned potential climbed from 32 copies of the lowest tops. A second search began from a low pose of Ru(chd)(CO)3* that DFT had relaxed. DFT tried 4 of the lowest paths, and a lower one may exist. Moves between sites and conformers are taken to be faster than the step. One calculator jumped between all these structures, which is the likely cause of any warning on its trajectory's energy.", "known_errors": ["Against 15 barriers of small molecules on Ru, Rh, Ir and NiAl, derived from measurements (three are those of functionals that match molecular beams, one of them RPBE), the mean absolute error was 0.41 eV (46% of the mean size) in rev-vdW-DF2, 0.50 (55%) in r²SCAN+rVV10, 0.35 (39%) in optB88-vdW and 0.16 (18%) in RPBE. On average rev-vdW-DF2 put the 7 from the gas 0.56 eV (77%) too low, the 5 splittings on the surface 0.29 eV (31%) too low and the 3 recombinations 0.28 eV (22%) too high. In rev-vdW-DF2, 29 differences between them of over 0.2 eV (0.87 on average) were 58% off, and 86% had the right sign. So rev-vdW-DF2 missed our pass mark (0.2 eV and 25%, with differences under 50% off and 85% right in sign). RPBE met it. Trends between faces are barely tested. No measured case had a halogen, a precursor or a large ligand, or was on Mo or a silicide.", "In all 26 whole reactions that were checked against tabulated enthalpies (of metal halides, carbonyls and RuO₄), all four methods put the way from the gaseous precursor to the film too far uphill, by a mean 1.6 to 1.9 eV a molecule (47% to 57% of the mean size). Their spread doesn't show this error, and how it's shared among the steps is unknown.", "A random 162 steps were searched again on PET-MAD alone, about three times as hard and from another seed. In rev-vdW-DF2 its top was over 0.1 eV lower (about 14% of a typical barrier) in 24, and that much higher in 11. Only 10 of the lower ones were converged saddles that lead to the products, and those were at most 0.5 eV lower.", "As a test of the program alone, VASP made r²SCAN+rVV10 single points on the same structures for 1099 steps of smaller fragments without spin. Its barriers differed from our DFT code's by a mean 0.004 eV (0.6% of their mean size), and by at most 0.03."], "outcome": "The top is a saddle that was converged on DFT's forces, with a negative curvature along its mode. DFT relaxations from its two sides gave the structures before and after it. Those could stop at 0.05 eV/Å, so either may be a shelf and no true minimum.", "reaction_energy_eV": {"rev-vdW-DF2": -0.46, "r²SCAN+rVV10": -0.52, "optB88-vdW": -0.32, "RPBE": 0.13, "range": "0.65 eV, 182% of their mean size (0.20 eV without RPBE)", "signs": "differ, but only by RPBE's"}, "in_rev-vdW-DF2": {"apart": {"Ru(chd)(CO)3*": "Ru to 3 Ru; C to 1 Ru (×2); C to 2 Ru (×2); O to 1 Ru (×2)", "O*": "O to 2 Ru", "Ru(cyclo[CH2CHCHCHCHCH])(CO)3*": "Ru to 5 Ru; C to 1 Ru (×5); C to 2 Ru (×2); O to 1 Ru (×2)", "OH*": "O to 2 Ru"}, "along_the_path": {"before": {"eV_against_the_top_on_the_structures_mesh": -0.96, "parting_C8–H10_Å": 1.09, "forming_H10–O22_Å": 2.37, "bonded": "Ru to 3 Ru; C to 3 Ru (×2); O to 1 Ru (×2); C to 2 Ru; O to 2 Ru (×2)"}, "top": {"eV_against_the_top_on_the_structures_mesh": 0.0, "parting_C8–H10_Å": 1.39, "forming_H10–O22_Å": 1.22, "bonded": "Ru to 3 Ru; C to 3 Ru (×2); O to 1 Ru (×3); C to 2 Ru; O to 2 Ru"}, "after": {"eV_against_the_top_on_the_structures_mesh": -0.55, "parting_C8–H10_Å": 2.28, "forming_H10–O22_Å": 0.98, "bonded": "Ru to 3 Ru; C to 3 Ru (×2); O to 1 Ru (×2); C to 2 Ru; O to 2 Ru (×2)"}}, "at_the_top": {"bonds_to_the_slab_Å": {"Ru1–Ru(s)": [2.66, 2.83, 2.83], "C16–Ru(s)": [2.11, 2.24, 2.3], "O17–Ru(s)": [2.16], "C18–Ru(s)": [2.05, 2.14], "O19–Ru(s)": [2.16], "C20–Ru(s)": [2.1, 2.21, 2.26], "O21–Ru(s)": [2.15], "O22–Ru(s)": [1.98, 2.03]}, "own_bonds_Å": {"Ru1–C2": 2.16, "Ru1–C4": 2.23, "C2–C4": 1.43, "C4–C6": 1.43, "C6–C8": 1.42, "C8–H10": 1.39, "C8–C11": 1.51, "Ru1–C14": 2.27, "C2–C14": 1.42, "C11–C14": 1.52, "Ru1–C16": 1.98, "C16–O17": 1.26, "Ru1–C18": 2.22, "C18–O19": 1.31, "Ru1–C20": 2.04, "C20–O21": 1.26, "H10–O22": 1.22}, "bader_charge_e": -2.18, "bader_charges_e": {"Ru1": 0.66, "C2": -0.08, "C4": -0.09, "C6": -0.06, "C8": -0.12, "C11": 0.06, "C14": -0.09, "C16": 0.39, "O17": -1.07, "C18": 0.23, "O19": -1.08, "C20": 0.34, "O21": -1.07, "O22": -0.94}, "work_function_eV": {"clean": 4.87, "with_it": 4.44}, "d_band_centre_of_the_bonded_atoms_when_clean_eV": -1.41, "largest_move_of_a_slab_atom_Å": 0.19, "wavenumbers_cm-1": "1523i 76 80 89 112 117 120 136 153 163 176 238 246 247 304 305 312 323 335 344 363 380 388 395 411 438 475 494 544 561 567 592 633 768 829 854 862 930 937 947 971 985 1001 1065 1083 1110 1127 1158 1176 1249 1274 1306 1348 1370 1397 1414 1423 1436 1481 2871 2966 2992 3057 3062 3100 3112", "structure_Å": "Ru1 0.00 0.00 1.66; C2 0.15 -0.49 3.76; H3 -0.35 -1.41 4.06; C4 -0.55 0.75 3.69; H5 -1.62 0.80 3.90; C6 0.16 1.94 3.39; H7 -0.44 2.84 3.22; C8 1.57 2.07 3.44; H9 1.93 2.98 3.95; H10 2.06 2.64 2.27; C11 2.33 0.79 3.69; H12 2.60 0.70 4.76; H13 3.28 0.78 3.13; C14 1.50 -0.42 3.31; H15 2.03 -1.37 3.16; C16 -0.63 -1.85 1.37; O17 -0.54 -2.93 2.01; C18 1.79 -0.02 0.34; O19 2.96 0.00 0.92; C20 -1.80 0.86 1.21; O21 -2.65 1.53 1.87; O22 2.74 3.20 1.43; Ru(s) 0.38 -1.31 -0.62; Ru(s) -1.02 1.17 -0.70; Ru(s) -2.15 -1.04 0.15; Ru(s) -0.98 -3.59 0.00; Ru(s) 1.55 1.00 -1.43; Ru(s) 4.83 -0.35 -0.12; Ru(s) -3.64 1.30 -0.02; Ru(s) 2.31 4.40 -0.08; Ru(s) 3.58 2.11 -0.06"}}, "notes": ["Whatever has over nine atoms other than H is in a wider cell than the rest. Each energy is taken against its own cell's clean slab."], "doubts": ["Some of these results are doubtful; see the notes after them."], "notes_on_the_results": {"doubts": ["Ru(cyclo[CH2CHCHCHCHCH])(CO)3* has a ring that lies on the slab, and holds its Ru by only one carbon, so it's well on the way to splitting."]}, "run_times": ["a search for a fragment's poses with the learned potential PET-MAD (121 atoms): 1,047 s on 16 vCPUs (AMD EPYC).", "a search for a step's saddles with the learned potential PET-MAD, 2 runs (122 atoms): 2,382 to 3,233 s each on 16 vCPUs (AMD EPYC, Intel Xeon).", "rev-vdW-DF2 search for a saddle and its ends in our DFT code, with the learned potential PET-MAD choosing the steps, 3 runs (122 atoms): 1,216 to 2,775 s each on 16 vCPUs (AMD EPYC, Intel Xeon).", "rev-vdW-DF2 relaxation of a slab in our DFT code (100 atoms): 60 s on 16 vCPUs (AMD EPYC).", "rev-vdW-DF2 single point on a slab in our DFT code, with a search for lower electronic states, 3 runs (100 to 122 atoms): 44 to 788 s each on 16 vCPUs (AMD EPYC, Intel Xeon).", "r²SCAN+rVV10 single point on a slab in our DFT code, with a search for lower electronic states, 2 runs (100 to 122 atoms): 226 to 1,909 s each on 16 vCPUs (AMD EPYC, Intel Xeon).", "optB88-vdW single point on a slab in our DFT code, with a search for lower electronic states, 2 runs (100 to 122 atoms): 54 to 148 s each on 16 vCPUs (AMD EPYC, Intel Xeon).", "RPBE single point on a slab in our DFT code, with a search for lower electronic states, 2 runs (100 to 122 atoms): 59 to 282 s each on 16 vCPUs (Intel Xeon).", "searches for saddles and their ends with a learned potential, and not DFT (122 atoms): 30 s on one shared H100.", "rev-vdW-DF2 force constants of an adsorbate by finite differences in our DFT code, 4 runs (122 atoms): 1,501 to 2,997 s each on 16 vCPUs (Intel Xeon)."]}